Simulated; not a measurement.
{"formula": "LaNi3Zn9", "space_group": "C2/m", "property": "plasma frequency and Fermi velocity", "method": {"name": "r²SCAN", "program": "The DFT code and BoltzTraP2 26.3.1", "known_error": "In our tests on 28 metals, its plasma frequencies missed the measured ones by 13% in the median and were mostly too high, most of all in the magnets Fe and FeSn, at 1.7 and 2.6 times the measured."}, "notes": ["BoltzTraP2 interpolated the bands from 2390 irreducible k-points. The sums over the Fermi surface are at 300 K, without spin–orbit coupling. The plasma frequency is Drude's, unscreened. All electrons are taken to have one mean free path λ, which isn't calculated. Correlations that make electrons heavier are left out."], "values": {"plasma_frequency_eV": 3.86, "rms_fermi_velocity_1e5_m_per_s": 4.24, "resistivity_times_mean_free_path_1e-16_ohm_m2": 15.0, "lowest_plasma_frequency_eV": 3.55, "highest_plasma_frequency_eV": 4.13, "resistivity_times_mean_free_path_along_best_axis_1e-16_ohm_m2": 13.7, "resistivity_times_mean_free_path_along_worst_axis_1e-16_ohm_m2": 17.0}, "structure": {"cell": {"a": 4.934, "b": 12.463, "c": 6.627, "beta": 111.29}, "sites": [["La", "2a", 0, 0, 0], ["Ni", "2c", 0, 0, 0.5], ["Ni", "4e", 0.25, 0.25, 0], ["Zn", "2d", 0, 0.5, 0.5], ["Zn", "8j", 0.1142, 0.3823, 0.225], ["Zn", "8j", 0.1575, 0.1783, 0.3423]], "relaxed_in": "r²SCAN", "starting_structure": "a calculated one from the Alexandria database"}, "ground_state": {"method": "r²SCAN", "program": "dft", "energy_above_hull_meV_per_atom": 47, "magnetic_order": "none"}, "notes_on_the_results": {"notes": ["The plasma frequency is 4.13 eV at 7° from the normal to the ab plane, 3.88 along b and 3.55 at 7° from a, with a root mean square of 3.86. On their own k-mesh, these sums have 0.46 states per eV and atom at the Fermi level.", "The resistivity times λ is 13.7 × 10⁻¹⁶ Ω m² at 5° from the normal to the ab plane, 14.6 along b and 17.0 at 5° from a, with a harmonic mean of 15.0."]}, "run_times": {"this_property": ["r²SCAN single point with band energies, 8 runs (13 atoms, 240 k-points): from 13 s (bands at 124 k-points) to 46 s (bands at 1,195 k-points) on 16 vCPUs (AMD EPYC), summing to 3.8 min.", "BoltzTraP2, band interpolation and Boltzmann transport, 4 runs (13 atoms, 6 bands): from 3 s (124 irreducible k-points) to 27 s (2,390 irreducible k-points) on 4 vCPUs (AMD EPYC), summing to 39 s.", "Together these used 63 vCPU-minutes."]}}